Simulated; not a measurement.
{"formula": "La3AsTe6", "space_group": "Cmc2_1", "property": "electric field gradients and quadrupole couplings", "method": {"name": "r²SCAN+rVV10", "program": "dft", "known_error": "In our tests on 74 crystals, 83 quadrupole couplings of various elements lay typically 10% from the measured ones, and within 25% four times in five, though small ones can be far off."}, "notes": ["The gradients are for atoms at rest. Vzz is the tensor's principal value of largest size. A coupling is the size of eQVzz/h, for the isotope's tabulated quadrupole moment Q (Stone, IAEA, INDC(NDS)-0833, 2021). A site's number counts its element's sites in the structure's order.", "Spin–orbit coupling is left out, which can move the gradients at and beside Te. In our tests it moved some heavy elements' by next to nothing, and Bi's in Bi₂Se₃ by over half.", "The remaining notes are on the crystal's structure and ground state.", "Without spin–orbit coupling, a narrow gap in r²SCAN+rVV10 of a compound of Sb, Te, Hg or Tl can be too wide as well as too narrow."], "caution": "Some of these results are doubtful; see the notes after them.", "structure": {"cell": {"a": 12.329, "b": 15.305, "c": 7.655}, "sites": [["La", "4a", 0, 0.0986, 0], ["La", "8b", 0.1804, 0.4017, 0.1098], ["As", "4a", 0, 0.3186, 0.6358], ["Te", "4a", 0, 0.2674, 0.2751], ["Te", "4a", 0, 0.4818, 0.8456], ["Te", "8b", 0.163, 0.2427, 0.8055], ["Te", "8b", 0.1633, 0.0344, 0.3048]], "relaxed_in": "r²SCAN+rVV10", "starting_structure": "a guess, made by putting other elements into a known structure and scaling its cell"}, "values": {"sites": {"La1": {"Vzz_1e21_V_per_m2": 2.9, "asymmetry": 0.15, "isotope": "139La", "quadrupole_coupling_size_MHz": 14.4, "highest_NQR_line_MHz": 3.09}, "La2": {"Vzz_1e21_V_per_m2": -6.61, "asymmetry": 0.37, "isotope": "139La", "quadrupole_coupling_size_MHz": 32.9, "highest_NQR_line_MHz": 6.96}, "As": {"Vzz_1e21_V_per_m2": 3.65, "asymmetry": 0.66, "Vzz_axis": "at 78° to its shortest bond (to Te)", "isotope": "75As", "quadrupole_coupling_size_MHz": 27.4, "highest_NQR_line_MHz": 14.7}, "Te1": {"Vzz_1e21_V_per_m2": 32.0, "asymmetry": 0.02}, "Te2": {"Vzz_1e21_V_per_m2": 25.6, "asymmetry": 0.02}, "Te3": {"Vzz_1e21_V_per_m2": 55.2, "asymmetry": 0.19}, "Te4": {"Vzz_1e21_V_per_m2": -1.97, "asymmetry": 0.87}}}, "ground_state": {"method": "r²SCAN+rVV10", "program": "dft", "energy_above_hull_meV_per_atom": 156, "magnetic_order": "none"}, "notes_on_the_results": {"notes": ["By Löwdin's projections, As's p orbital along the axis of Vzz holds 0.98 electrons, and the two across it 0.98 each on average. These counts move charge from anions to cations, so they compare only between sites with like neighbours, and to about 0.03 electron. In our tests an imbalance of under 0.2 electron followed the gradient poorly.", "Where the asymmetry is near 1, Vzz's sign and axis say little.", "The remaining notes are on the crystal's structure and ground state.", "The crystal's relaxation moved far from the starting structure."]}, "run_times": {"this_property": ["r²SCAN+rVV10 single point with electric field gradients (20 atoms, 54 k-points): 38 s on 16 vCPUs (AMD EPYC).", "r²SCAN+rVV10 single point (20 atoms, 54 k-points): 41 s on 16 vCPUs (AMD EPYC).", "Together these used 21 vCPU-minutes."]}}